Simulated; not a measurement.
{"formula": "Sc5SbAs4", "space_group": "I4/m", "property": "Mössbauer parameters", "of": {"nucleus": "121Sb"}, "method": {"name": "r²SCAN", "program": "dft", "known_error": "In our tests its isomer shifts missed 16 measured ones by 0.5 mm/s on average, and its quadrupole couplings missed 83 measured ones of various elements, three of them Sb's, by 10% in the median."}, "notes": ["The parameters are for atoms at rest. Velocities are for the γ ray of 37.13 keV. The coupling is eQVzz, for the ground level's tabulated quadrupole moment Q of −543 mb (Stone, IAEA, INDC(NDS)-0833, 2021).", "The isomer shift is against InSb, from the density at the nucleus by a straight line that is fitted to the measured shifts of 16 sites. In our tests that line put InSb itself at +0.47 mm/s, and not at zero. How well it ranks similar crystals hasn't been tested.", "Spin–orbit coupling is left out, which can move the gradients at and beside Sb. In our tests it moved some heavy elements' by next to nothing, and Bi's in Bi₂Se₃ by over half."], "structure": {"cell": {"a": 8.78, "c": 5.577}, "sites": [["Sc", "2a", 0, 0, 0], ["Sc", "8h", 0.1886, 0.3965, 0], ["Sb", "2b", 0, 0, 0.5], ["As", "8h", 0.1032, 0.7004, 0]], "relaxed_in": "r²SCAN", "starting_structure": "a calculated one from the Alexandria database"}, "values": {"sites": {"Sb": {"isomer_shift_mm_per_s": 1.2, "quadrupole_coupling_mm_per_s": 1.7, "Vzz_1e21_V_per_m2": -3.88, "asymmetry": 0, "Vzz_axis": "along c (towards a neighbouring Sc)"}}}, "ground_state": {"method": "r²SCAN", "program": "dft", "energy_above_hull_meV_per_atom": 28, "magnetic_order": "none"}, "notes_on_the_results": {"notes": ["By Löwdin's projections, Sb's valence shell holds 1.58 s and 4.04 p electrons, of which the p orbital along the axis of Vzz holds 1.35 electrons, and the two across it 1.35 each on average. These counts move charge from anions to cations, so they compare only between sites with like neighbours, and to about 0.03 electron. In our tests an imbalance of under 0.2 electron followed the gradient poorly. In a few test crystals an s electron was worth about −19 mm/s of shift, and a p electron +1."]}, "run_times": {"this_property": ["r²SCAN single point with electric field gradients, 2 runs (10 atoms): 11 s (864 k-points) and 17 s (2,048 k-points) on 16 vCPUs (AMD EPYC).", "r²SCAN single point (10 atoms, 384 k-points): 27 s on 4 vCPUs (AMD EPYC).", "Together these used 9.3 vCPU-minutes."]}}